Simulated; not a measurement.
{"formula": "PbB4O7", "space_group": "Pmn2_1", "property": "relaxed structure and formation energy", "method": {"name": "r²SCAN", "program": "dft", "known_error": "On oxides and halides in our tests, it missed measured formation enthalpies by 0.07 eV per atom and volumes by 1% on average. Its competing phases and elements may have used one too. Put on one zero, their energies agreed within 0.13 meV per atom in nine of ten, but about one magnetic run in fifty ended in another state."}, "notes": ["A learned potential took the relaxation's first steps, and DFT finished it. No distortion of lower symmetry was looked for, except any that an order of spins or orbitals brings, so the crystal may be unstable against one.", "The values with spin–orbit coupling rest on a further run, with no atom moved. All the others leave it out. In our tests on four compounds of Pb, formation energies lay 0.12 eV per atom below measured enthalpies on average without the coupling, and 0.03 below with it.", "The hull is built from a list of measured and predicted phases of these elements, in the same method. Most of those were relaxed by a learned potential and then loosely by DFT, which in a few left the potential's cell as it was.", "Without spin–orbit coupling, which lowers free atoms of Tl, Pb, Bi and Po, the cohesive energy is too high.", "A label such as B1 counts that element's sites, in the structure's order.", "The formation energy is relative to fcc Pb, α-rhombohedral B and O₂ molecules.", "Our list of phases has no other structure of this formula, so none was compared.", "The gap in r²SCAN is typically 20 to 30% too narrow, by our tests.", "With spin–orbit coupling a gap in r²SCAN is usually too narrow, so it needn't be nearer the real one than the gap without."], "structure": {"cell": {"a": 10.858, "b": 4.46, "c": 4.249}, "sites": [["Pb", "2a", 0, 0.1962, 0], ["B", "4b", 0.1221, 0.6741, 0.4926], ["B", "4b", 0.2485, 0.8233, 0.9653], ["O", "2a", 0, 0.7641, 0.3852], ["O", "4b", 0.1367, 0.7304, 0.8245], ["O", "4b", 0.1446, 0.3609, 0.419], ["O", "4b", 0.2194, 0.872, 0.3197]], "relaxed_in": "r²SCAN", "before_relaxation": {"source": "a measured one from the Crystallography Open Database", "space_group": "Pmn2_1", "cell": {"a": 10.86, "b": 4.463, "c": 4.251}, "sites": [["Pb", "2a", 0, 0.1984, 0], ["B", "4b", 0.1224, 0.675, 0.4932], ["B", "4b", 0.2479, 0.82, 0.9652], ["O", "2a", 0, 0.765, 0.3842], ["O", "4b", 0.1361, 0.73, 0.8252], ["O", "4b", 0.1448, 0.362, 0.4182], ["O", "4b", 0.2195, 0.872, 0.3182]]}}, "values": {"formation_energy_eV_per_atom": -2.424, "energy_above_hull_meV_per_atom": 0, "cohesive_energy_eV_per_atom": 6.38, "band_gap_eV": 4.8, "gap_is_direct": false, "least_direct_gap_eV": 5.47, "density_g_per_cm3": 5.85, "volume_Å3_per_atom": 8.57, "magnetic_order": "none", "formation_energy_with_spin_orbit_eV_per_atom": -2.394, "band_gap_with_spin_orbit_eV": 4.22, "least_direct_gap_with_spin_orbit_eV": 4.76, "dimensions_of_bonding": 3, "is_polar": true, "nearest_neighbours_Å": {"B–O": 1.42, "Pb–O": 2.48}, "neighbours": {"Pb": "14 O at 2.48 to 3.16 Å [1 more O at 3.25 Å]", "B1 and B2": "4 O at 1.42 to 1.56 Å", "O1": "2 B at 1.46 Å (131° apart) and 1 Pb at 2.53 Å", "O2": "2 B at 1.42 and 1.44 Å (124° apart) and 2 Pb at 2.66 and 2.90 Å", "O3": "2 B at 1.44 and 1.45 Å (131° apart) and 2 Pb at 2.48 and 3.02 Å", "O4": "3 B (1 at 1.53, 1 at 1.55 and 1 at 1.56 Å)"}, "shortest_distances_of_other_pairs_Å": {"Pb–B": 3.17}, "lowest_mixture_of_other_formulas": [{"formula": "Pb6B10O21", "space_group": "P-1", "share_of_atoms": 0.514, "formation_energy_eV_per_atom": -2.214, "structure_is_from": "the Materials Project"}, {"formula": "B2O3", "space_group": "P3_121", "share_of_atoms": 0.486, "formation_energy_eV_per_atom": -2.544, "structure_is_from": "the Materials Project"}], "energy_above_that_mixture_meV_per_atom": -50}, "measured": ["Measured at 293 K: a = 10.860 Å, b = 4.463 Å and c = 4.251 Å (Corker and Glazer, Acta Crystallographica B, 1996; COD 2101476). The relaxed volume is 0.1% smaller. In the measured cell, the relaxed fractional coordinates put every atom within 0.02 Å of its measured place.", "Measured: density 5.85 g/cm³.", "Measured: formation enthalpy -683 kcal/mol (polycrystal, 298 K, solution calorimetry).", "Measured: formation enthalpy -2858 kJ/mol, or -2.468 eV/atom (298 K).", "Measured: formation enthalpy -2858 kJ/mol (298 K).", "Measured: volume 8.58 Å³/atom (293 K, diffraction)."], "notes_on_the_results": {"notes": ["Through its 14 O, Pb shares faces with 2 Pb and 2 B, edges with 2 Pb and 10 B, and corners with 4 Pb and 6 B. Through its 4 O, B1 shares edges with 3 Pb, and corners with 2 Pb and 5 B (B–O–B 118 to 131°). Through its 4 O, B2 shares a face with 1 Pb, edges with 2 Pb, and corners with 1 Pb and 6 B (B–O–B 118 to 131°).", "The relaxed crystal is itself among the listed phases, one from the Materials Project, and the Materials Project or the COD lists a sample in its space group.", "No moments survive from a start with parallel spins.", "The band gap is indirect, from the zone-boundary point k = (0, 0.5, 0) to Γ. The least direct gap lies at Γ. Here k is in the reciprocal axes of the conventional cell."]}, "run_times": {"relaxation_and_ground_state": ["r²SCAN single point, 3 runs (24 atoms): from 9 s (32 k-points) to 30 s (196 k-points) on 4 vCPUs (AMD EPYC), summing to 62 s.", "r²SCAN relaxation (24 atoms, 60 k-points, 5 steps): 7 s on 16 vCPUs (AMD EPYC).", "r²SCAN single point with band energies (24 atoms, 60 k-points, bands at 87 k-points): 13 s on 16 vCPUs (AMD EPYC).", "r²SCAN single point with band energies (24 atoms, 60 k-points, bands at 8 k-points): 21 s on 4 vCPUs (AMD EPYC).", "r²SCAN+SOC single point with band energies, 2 runs (24 atoms, 32 k-points): 17 s (bands at 14 k-points) and 19 s (with a search for the band edges over many further k-points) on 16 vCPUs (AMD EPYC).", "Together these used 20 vCPU-minutes."]}}